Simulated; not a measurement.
{"material": "amorphous SiO₂/largely crystalline HfO₂ with an oxide layer of 75% Na and 25% Mo", "family": "dipole layers between amorphous silica and largely crystalline hafnia", "design": {"dopant": "Na", "codopant": "Mo", "share": 25}, "added_cations_1e14_per_cm2": {"Mo": 1.81, "Na": 5.44}, "method": "Learned potentials made this structure. NEP89 quenched the two films, and PET-MAD relaxed them, and then, with every mass set to 25 u, melted the middle of the stack at 5000 K, held it at 3200 K for 4.5 ps, cooled it to 1400 K in 9 ps and then to 100 K, and relaxed it. r²SCAN at 500 eV (PAW, Γ point, dipole correction) then relaxed it for up to 12 steps, towards 0.12 eV/Å. Atoms tagged 0 stayed where the potentials put them, and those tagged 2 moved as one body. The undoped stacks' and crystalline oxides' values were calculated beforehand in the DFT code, with the same PAW files. A threshold shift is the vacuum step of a blank, which is the same stack with a layer of HfO₂, less this stack's.", "check_against_measurements": "This method missed its check: for six elements, differences between mean shifts were 0.32 V off, where 0.25 was allowed and predicting no change gives 0.44. That supports a large change's direction, and not its size. The other quantities are unchecked. No measured shift was compared for Mo. No measured shift was compared for Na.", "limits": "There is no silicon channel, gate metal or fixed charge, and the layer was put at the interface by hand. The potentials have no explicit long-range electrostatics. PET-MAD's energies favour large dipoles more than r²SCAN's do, so it probably exaggerates differences between layers. The slab's free faces can set its gap. The melt's height is fixed by an assumed volume for each oxide, which the added thickness mostly repeats.", "note": "This is one small glass. Its step scatters from glass to glass by 0.6 to 1.2 V, depending on the layer, so only the mean of many is a prediction. A state's shares are as the DFT code divides it among the atoms, and another division would give other shares.", "zero_of_the_shifts": "The blank only adds HfO₂ to HfO₂, which should shift nothing, yet its vacuum step lies 0.26 ± 0.05 V from that of the stack with no layer, for an unknown cause. So the zero of these shifts is unsure by about that much, and those from the blank were mostly more negative than the measured ones.", "threshold_shift_of_all_cells_V": {"mean": -1.388, "standard_error": 0.07, "cells": 127, "mean_from_the_stack_with_no_layer": -1.122}, "r2SCAN": {"vacuum_step_hafnia_less_silica_eV": -0.64, "slab_gap_eV": 2.091, "highest_filled_state_shares": {"O": 0.96, "Si": 0.0, "Hf": 0.04, "Na": 0.0, "Mo": 0.0}, "lowest_empty_state_shares": {"O": 0.39, "Si": 0.01, "Hf": 0.03, "Na": 0.01, "Mo": 0.56}, "threshold_shift_V": -0.977, "largest_force_left_eV_per_angstrom": 0.108, "dopants": {"Mo": {"effective_coordination_number": 3.9, "oxygen_bond_angstrom": 1.795, "share_of_its_oxygens_on_Si": 0.38, "share_of_its_oxygens_on_Hf": 0.5}, "Na": {"effective_coordination_number": 3.79, "oxygen_bond_angstrom": 2.35, "share_of_its_oxygens_on_Si": 0.5, "share_of_its_oxygens_on_Hf": 0.54}}, "Si_O_Si_bridges": 41, "oxygens_on_one_Si": 14, "O_O_bonds": 0}, "structure_from_the_learned_potentials": {"cell_angstrom": [10.5, 10.5, 29.0], "elements": "O O O O Si O Si O O O O O Si O O Si Si Si O Si Si O O O Si O Si O O Si O O O Si O O O O O Si Si O O Si O O O O O Si Si O O O O O O Si Si O Si O O O Si Si O O Si O O Si O O Hf Hf O O O O O O O O O Hf Hf O Hf O Hf Hf Hf Hf O O Hf O Hf O O O O O O O O Hf Hf O Hf Hf Hf O O O Hf O O O O O O Hf O Hf O O O O O O Hf Hf O O O Hf O O O O Hf Hf O Na Mo O Na Na O O Mo Na O O O Na Na O O", "tags": "10110000110111101011100100001110110111110001000101110100000011100101001011211212112221121211122221221211121222221122222121121111121221211112221211111111111111111", "positions_angstrom": [[4.188, 8.806, 9.669], [8.443, 6.073, 7.9], [2.636, 8.886, 12.234], [4.977, 10.02, 11.928], [9.724, 2.888, 8.382], [2.887, 0.908, 8.086], [4.263, 3.494, 7.054], [10.034, 6.24, 5.89], [0.885, 9.044, 10.18], [2.994, 2.648, 13.271], [4.219, 4.968, 6.387], [8.654, 7.175, 12.963], [3.687, 1.723, 9.229], [5.239, 6.46, 10.364], [9.257, 6.359, 10.559], [7.697, 0.242, 5.911], [2.074, 2.197, 11.903], [8.454, 5.959, 6.267], [6.566, 2.357, 11.135], [10.287, 3.442, 12.74], [3.886, 9.439, 13.046], [3.634, 6.554, 8.249], [2.22, 6.694, 6.084], [8.979, 2.099, 9.616], [1.938, 1.7, 7.0], [7.77, 4.581, 5.677], [6.352, 8.117, 6.171], [4.83, 7.526, 6.027], [7.692, 4.39, 10.023], [5.174, 9.913, 10.285], [8.911, 2.935, 12.088], [3.028, 2.708, 6.298], [8.922, 8.838, 9.084], [8.811, 5.365, 9.334], [8.655, 2.882, 7.194], [0.621, 7.328, 12.155], [4.446, 5.976, 15.258], [3.496, 0.039, 14.135], [1.422, 0.862, 12.447], [7.99, 2.858, 10.726], [7.491, 9.409, 8.554], [9.236, 10.458, 5.468], [0.541, 7.594, 7.985], [1.696, 8.074, 11.223], [6.641, 9.567, 5.439], [3.904, 3.24, 8.646], [10.012, 4.357, 9.016], [6.733, 9.575, 9.992], [6.643, 8.289, 7.754], [4.004, 7.149, 9.71], [10.488, 9.53, 16.604], [2.565, 6.963, 10.477], [7.672, 0.173, 7.545], [10.065, 5.061, 12.946], [0.144, 10.117, 7.752], [0.609, 8.67, 5.584], [5.844, 3.1, 6.883], [0.024, 8.908, 8.833], [0.727, 7.261, 6.385], [7.322, 1.73, 5.359], [9.82, 6.428, 12.106], [3.04, 2.015, 10.662], [1.002, 3.364, 11.632], [1.306, 0.767, 5.828], [0.179, 10.134, 6.122], [5.414, 6.946, 14.402], [0.671, 2.4, 7.8], [6.676, 7.482, 15.444], [3.73, 6.478, 6.651], [7.495, 7.1, 5.625], [4.963, 0.811, 9.519], [7.357, 3.101, 6.266], [3.935, 7.351, 17.669], [5.37, 2.424, 17.436], [7.345, 7.14, 23.213], [1.236, 3.901, 19.435], [2.54, 4.544, 15.595], [8.493, 1.89, 23.641], [7.683, 0.595, 18.879], [8.819, 3.642, 21.828], [8.288, 2.381, 16.464], [9.91, 9.073, 19.959], [3.243, 5.387, 23.638], [0.845, 3.638, 21.635], [0.806, 8.89, 23.593], [0.945, 0.08, 19.588], [8.926, 2.175, 18.362], [8.494, 8.888, 23.641], [5.471, 3.724, 19.313], [6.094, 3.642, 21.628], [6.712, 3.528, 16.49], [3.469, 1.775, 17.778], [0.259, 7.219, 19.211], [7.346, 3.64, 23.214], [3.249, 8.894, 23.637], [6.053, 8.892, 23.582], [4.685, 8.892, 22.108], [0.06, 3.445, 17.988], [9.937, 8.891, 22.119], [3.248, 1.891, 23.637], [2.548, 1.813, 16.074], [3.564, 3.64, 21.82], [5.584, 4.982, 17.527], [8.909, 7.188, 18.559], [2.009, 5.912, 18.774], [3.569, 7.141, 21.828], [4.699, 5.544, 19.983], [4.684, 1.892, 22.107], [7.348, 0.139, 23.214], [0.804, 1.892, 23.596], [9.936, 1.891, 22.12], [2.098, 3.639, 23.218], [5.749, 10.443, 19.339], [8.896, 9.294, 16.411], [8.818, 7.144, 21.822], [6.048, 5.391, 23.585], [2.098, 7.14, 23.218], [6.095, 7.139, 21.626], [0.847, 7.143, 21.634], [6.597, 8.791, 18.546], [3.568, 0.143, 21.821], [4.911, 1.883, 19.946], [9.546, 6.753, 15.445], [2.103, 0.14, 23.219], [1.942, 8.711, 19.643], [3.443, 7.409, 19.566], [0.642, 8.296, 17.416], [10.099, 1.749, 20.028], [7.414, 3.552, 18.672], [0.801, 5.395, 23.586], [3.322, 3.792, 18.445], [8.491, 5.393, 23.637], [4.682, 5.39, 22.11], [3.665, 5.473, 17.196], [6.052, 1.893, 23.581], [4.651, 8.878, 20.097], [10.361, 5.33, 20.022], [1.661, 1.061, 14.467], [10.382, 0.263, 17.804], [8.821, 0.14, 21.828], [0.847, 0.139, 21.638], [6.096, 0.14, 21.628], [8.458, 9.144, 18.336], [9.932, 5.394, 22.113], [5.302, 3.437, 14.749], [5.692, 1.586, 12.957], [8.057, 6.517, 14.669], [7.795, 4.838, 15.205], [4.019, 9.143, 16.237], [6.888, 6.68, 19.465], [3.724, 5.136, 12.888], [0.274, 2.711, 14.101], [3.7, 4.138, 14.254], [6.94, 7.313, 11.365], [2.076, 1.697, 19.257], [4.614, 8.27, 13.935], [6.346, 6.238, 13.333], [10.367, 4.132, 15.847], [5.36, 4.311, 10.634], [4.292, 10.498, 17.972], [0.767, 10.039, 15.305]]}, "structure_after_r2SCAN": {"cell_angstrom": [10.5, 10.5, 29.0], "elements": "O O O O Si O Si O O O O O Si O O Si Si Si O Si Si O O O Si O Si O O Si O O O Si O O O O O Si Si O O Si O O O O O Si Si O O O O O O Si Si O Si O O O Si Si O O Si O O Si O O Hf Hf O O O O O O O O O Hf Hf O Hf O Hf Hf Hf Hf O O Hf O Hf O O O O O O O O Hf Hf O Hf Hf Hf O O O Hf O O O O O O Hf O Hf O O O O O O Hf Hf O O O Hf O O O O Hf Hf O Na Mo O Na Na O O Mo Na O O O Na Na O O", "tags": "10110000110111101011100100001110110111110001000101110100000011100101001011211212112221121211122221221211121222221122222121121111121221211112221211111111111111111", "positions_angstrom": [[4.177, 8.845, 9.631], [8.443, 6.073, 7.9], [2.559, 8.966, 12.234], [4.913, 10.087, 11.898], [9.724, 2.888, 8.382], [2.887, 0.908, 8.086], [4.263, 3.494, 7.054], [10.034, 6.24, 5.89], [0.868, 9.062, 10.178], [2.813, 2.838, 13.161], [4.219, 4.968, 6.387], [8.578, 7.288, 12.9], [3.664, 1.739, 9.23], [5.248, 6.519, 10.338], [9.203, 6.368, 10.54], [7.697, 0.242, 5.911], [1.937, 2.308, 11.81], [8.454, 5.959, 6.267], [6.472, 2.378, 11.051], [10.153, 3.526, 12.647], [3.787, 9.604, 13.02], [3.634, 6.554, 8.249], [2.22, 6.694, 6.084], [8.952, 2.098, 9.6], [1.938, 1.7, 7.0], [7.77, 4.581, 5.677], [6.352, 8.117, 6.171], [4.83, 7.526, 6.027], [7.642, 4.383, 9.931], [5.154, 9.948, 10.27], [8.775, 3.01, 12.029], [3.028, 2.708, 6.298], [8.917, 8.835, 9.083], [8.797, 5.358, 9.321], [8.655, 2.882, 7.194], [0.59, 7.331, 12.134], [4.253, 6.162, 15.154], [3.361, 0.267, 14.029], [1.271, 0.979, 12.343], [7.905, 2.864, 10.652], [7.491, 9.409, 8.554], [9.236, 10.458, 5.468], [0.541, 7.594, 7.985], [1.672, 8.098, 11.228], [6.641, 9.567, 5.439], [3.904, 3.24, 8.646], [10.012, 4.357, 9.016], [6.717, 9.604, 9.984], [6.643, 8.289, 7.754], [3.998, 7.19, 9.697], [10.127, 9.799, 16.443], [2.568, 7.014, 10.478], [7.672, 0.173, 7.545], [9.934, 5.128, 12.926], [0.144, 10.117, 7.752], [0.609, 8.67, 5.584], [5.844, 3.1, 6.883], [0.024, 8.908, 8.833], [0.727, 7.261, 6.385], [7.322, 1.73, 5.359], [9.74, 6.499, 12.087], [2.956, 2.058, 10.623], [0.851, 3.461, 11.518], [1.306, 0.767, 5.828], [0.179, 10.134, 6.122], [5.271, 7.159, 14.398], [0.671, 2.4, 7.8], [6.516, 7.623, 15.464], [3.73, 6.478, 6.651], [7.495, 7.1, 5.625], [4.942, 0.843, 9.513], [7.357, 3.101, 6.266], [3.523, 7.641, 17.509], [4.978, 2.758, 17.298], [6.885, 7.46, 23.043], [0.813, 4.221, 19.282], [2.269, 4.825, 15.391], [8.033, 2.21, 23.47], [7.283, 0.892, 18.735], [8.359, 3.961, 21.658], [7.863, 2.613, 16.325], [9.456, 9.398, 19.786], [2.783, 5.706, 23.468], [0.385, 3.957, 21.465], [0.346, 9.209, 23.423], [0.514, 0.391, 19.432], [8.513, 2.48, 18.218], [8.034, 9.208, 23.471], [5.085, 4.046, 19.183], [5.634, 3.962, 21.458], [6.348, 3.825, 16.368], [3.096, 2.089, 17.687], [-0.197, 7.525, 19.076], [6.886, 3.96, 23.044], [2.789, 9.214, 23.467], [5.593, 9.211, 23.412], [4.225, 9.212, 21.937], [-0.334, 3.741, 17.826], [9.477, 9.21, 21.948], [2.788, 2.21, 23.467], [2.276, 2.09, 15.931], [3.104, 3.96, 21.65], [5.23, 5.293, 17.427], [8.454, 7.509, 18.406], [1.583, 6.222, 18.657], [3.109, 7.461, 21.658], [4.251, 5.86, 19.814], [4.224, 2.212, 21.937], [6.888, 0.459, 23.044], [0.344, 2.212, 23.425], [9.476, 2.211, 21.95], [1.638, 3.959, 23.048], [5.351, 10.747, 19.204], [8.541, 9.582, 16.174], [8.358, 7.463, 21.652], [5.588, 5.711, 23.415], [1.638, 7.46, 23.048], [5.635, 7.459, 21.456], [0.387, 7.463, 21.464], [6.171, 9.135, 18.294], [3.108, 0.463, 21.651], [4.476, 2.198, 19.77], [9.4, 6.961, 15.407], [1.643, 0.46, 23.049], [1.504, 9.038, 19.503], [2.992, 7.721, 19.402], [0.212, 8.566, 17.299], [9.669, 2.057, 19.866], [7.038, 3.85, 18.54], [0.341, 5.714, 23.416], [2.92, 4.116, 18.29], [8.031, 5.713, 23.467], [4.222, 5.71, 21.939], [3.315, 5.761, 17.054], [5.592, 2.213, 23.411], [4.243, 9.168, 19.92], [9.911, 5.629, 19.848], [1.479, 1.212, 14.365], [9.987, 0.544, 17.618], [8.361, 0.46, 21.658], [0.387, 0.459, 21.468], [5.636, 0.459, 21.458], [8.045, 9.456, 18.115], [9.472, 5.713, 21.943], [5.082, 3.668, 14.6], [5.571, 1.75, 12.956], [7.917, 6.724, 14.625], [7.63, 5.049, 15.112], [3.821, 9.429, 16.156], [6.368, 7.053, 19.218], [3.519, 5.356, 12.755], [0.107, 2.802, 14.009], [3.47, 4.361, 14.114], [6.902, 7.455, 11.333], [1.648, 2.009, 19.114], [4.49, 8.515, 14.008], [6.194, 6.52, 13.281], [10.088, 4.302, 15.664], [5.335, 4.371, 10.575], [3.89, 10.812, 17.853], [0.514, 10.237, 15.188]]}, "run_times": ["melt and quench of 2 cells with the learned potential PET-MAD, 64 runs (161 atoms): 1,928 to 7,036 s each on 4 vCPUs (AMD EPYC, Intel Xeon).", "r²SCAN relaxation, 127 runs (161 atoms): 103 to 718 s each on 16 vCPUs (AMD EPYC, Intel Xeon).", "HSE06 single point, 4 runs (161 atoms): 745 to 790 s each on 16 vCPUs (AMD EPYC, Intel Xeon)."]}